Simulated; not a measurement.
{"step": "Al(CH3)3Cl* → Al(CH3)3* + Cl*", "face": "γ-TiAl(110)", "about": "Part of a network of reactions for the thermal atomic layer deposition of TiAl on itself. The slab was cut from the crystal at rev-vdW-DF2's lattice (a = 2.808, c = 4.064 Å), and is 8.4 Å thick, with its lowest 57% of atoms held and Al outermost. Its indices are those of the usual four-atom cell, whose a is √2 times that one. In rev-vdW-DF2 it had the lowest surface energy, by only 1 to 3%, of 8 endings of 5 low-index faces that aren't polar, each in its smallest cell, at chemical potentials midway between those of the film's equilibria with its two neighbouring solids. In rev-vdW-DF2's tests of this slab with Cl, CO and an adatom, a finer k-mesh than the energies' moved an energy of adsorption by up to 0.02 eV (1.3%), a wider cell (where the site was the same) by 0.02 eV (1.4%), and more held layers by 0.09 eV (6.0%), where the percentages are of those energies' mean size. The film is taken to be this form of the crystal, though it may grow in another, or be amorphous. The clean slab has no moment in rev-vdW-DF2, but r²SCAN+rVV10 has a magnetic state that is 5 meV an atom lower, which isn't used.", "method": "Plane-wave PAW DFT in our DFT code. rev-vdW-DF2 made the structures and vibrations, from starts that learned potentials proposed, and r²SCAN+rVV10, optB88-vdW and RPBE are single points on those structures. optB88-vdW is close kin to rev-vdW-DF2, so their agreement shows little, and RPBE has no dispersion, so it binds large fragments too weakly. A star marks what is adsorbed. Each fragment is alone in its cell on a clean face, where a film that grows is crowded and rough. Energies are electronic, with no zero-point energy unless they say so. The slab is Al48Ti36, with its lowest 48 atoms held, in a cell of 1.37 nm² by 27.5 Å, with a dipole correction. Its k-mesh is 2×2 shifted for structures and 3×3 for energies, which are extrapolated from a Gaussian smearing of 0.2 eV. Each energy had a search for lower electronic states. rev-vdW-DF2's also tested for a magnet, and the other methods have spin only where it found one. Wavenumbers are with the slab held still, so by the reduced mass the stretch of a bond to one of its atoms is too low, by up to about half where that atom is much the lighter. Reactants and products are each at their lowest found, and apart, from runs that aren't among those timed here. For a metal complex that any cycle doses, a whole silane, H2, O2, O3 and N2O, that is only among the forms in which it lands from the gas. Atoms count as bonded within 1.22 times the sum of their covalent radii plus 0.1 Å, and hollows of different stacking aren't told apart.", "search": "The learned potential PET-MAD began 18 scans and 40 guesses with the bonds half made, and refined the lowest, which it also tried at 24 other places. Another learned potential climbed from 32 copies of the lowest tops. DFT tried 3 of the lowest paths, and a lower one may exist. Moves between sites and conformers are taken to be faster than the step. One calculator jumped between all these structures, which is the likely cause of any warning on its trajectory's energy.", "known_errors": ["Against 15 barriers of small molecules on Ru, Rh, Ir and NiAl, derived from measurements (three are those of functionals that match molecular beams, one of them RPBE), the mean absolute error was 0.41 eV (46% of the mean size) in rev-vdW-DF2, 0.50 (55%) in r²SCAN+rVV10, 0.35 (39%) in optB88-vdW and 0.16 (18%) in RPBE. On average rev-vdW-DF2 put the 7 from the gas 0.56 eV (77%) too low, the 5 splittings on the surface 0.29 eV (31%) too low and the 3 recombinations 0.28 eV (22%) too high. In rev-vdW-DF2, 29 differences between them of over 0.2 eV (0.87 on average) were 58% off, and 86% had the right sign. So rev-vdW-DF2 missed our pass mark (0.2 eV and 25%, with differences under 50% off and 85% right in sign). RPBE met it. Trends between faces are barely tested. No measured case had a halogen, a precursor or a large ligand, or was on Mo or a silicide.", "In all 26 whole reactions that were checked against tabulated enthalpies (of metal halides, carbonyls and RuO₄), all four methods put the way from the gaseous precursor to the film too far uphill, by a mean 1.6 to 1.9 eV a molecule (47% to 57% of the mean size). Their spread doesn't show this error, and how it's shared among the steps is unknown.", "A random 162 steps were searched again on PET-MAD alone, about three times as hard and from another seed. In rev-vdW-DF2 its top was over 0.1 eV lower (about 14% of a typical barrier) in 24, and that much higher in 11. Only 10 of the lower ones were converged saddles that lead to the products, and those were at most 0.5 eV lower.", "As a test of the program alone, VASP made r²SCAN+rVV10 single points on the same structures for 1099 steps of smaller fragments without spin. Its barriers differed from our DFT code's by a mean 0.004 eV (0.6% of their mean size), and by at most 0.03."], "outcome": "On the lowest proposed path DFT couldn't converge this step's saddle, so the barrier is only an estimate, which may be too high or too low. The top is no stationary point: DFT relaxed it with its reacting coordinates held where PET-MAD's path was highest, and with springs on any other bond within the adsorbate that was about to part. Its distances from the slab were held too, as a first relaxation slid away from that point or was otherwise unsound. ", "reaction_energy_eV": {"rev-vdW-DF2": -0.22, "r²SCAN+rVV10": -0.31, "optB88-vdW": -0.1, "RPBE": 0.05, "range": "0.36 eV, 212% of their mean size (0.21 eV without RPBE)", "signs": "differ, but only by RPBE's"}, "in_rev-vdW-DF2": {"apart": {"Al(CH3)3Cl*": "C to 1 Al; Cl to 1 Al", "Al(CH3)3*": "Al to 4 Al and 1 Ti; C to 1 Al (×2)", "Cl*": "Cl to 2 Al"}, "at_the_top": {"bonds_to_the_slab_Å": {"Cl14–Al(s)": [2.37, 2.38]}, "own_bonds_Å": {"Al1–C2": 1.98, "Al1–C6": 1.96, "Al1–C10": 1.98}, "bader_charge_e": -0.99, "bader_charges_e": {"Al1": 2.22, "C2": -0.76, "C6": -0.72, "C10": -0.76, "Cl14": -0.89}, "work_function_eV": {"clean": 4.29, "with_it": 4.28}, "largest_move_of_a_slab_atom_Å": 0.08, "wavenumbers_cm-1": "39i 28i 30 34 61 101 113 120 142 148 161 176 184 192 228 494 499 536 568 620 630 665 726 729 1167 1171 1183 1385 1389 1392 1394 1400 1407 2876 2882 2919 2957 2962 2992 3002 3010 3028", "structure_Å": "Al1 0.00 0.00 3.24; C2 0.74 -1.83 3.07; H3 1.63 -1.96 2.44; H4 1.05 -2.09 4.10; H5 -0.01 -2.59 2.79; C6 -1.65 0.26 4.26; H7 -2.22 1.15 3.94; H8 -1.38 0.43 5.31; H9 -2.33 -0.60 4.23; C10 1.17 1.58 3.02; H11 2.03 1.48 2.34; H12 0.64 2.51 2.77; H13 1.59 1.74 4.03; Cl14 -4.10 -0.11 1.88; Al(s) -3.71 -1.55 0.04; Al(s) -3.70 1.38 0.06"}}, "run_times": ["a search for a fragment's poses with the learned potential PET-MAD (98 atoms): 572 s on 16 vCPUs (AMD EPYC).", "a search for a step's saddles with the learned potential PET-MAD (98 atoms): 1,701 s on 16 vCPUs (AMD EPYC).", "rev-vdW-DF2 search for a saddle and its ends in our DFT code, with the learned potential PET-MAD choosing the steps, 2 runs (98 atoms): 1,942 to 2,562 s each on 16 vCPUs (AMD EPYC, Intel Xeon).", "rev-vdW-DF2 relaxation of a slab in our DFT code (84 atoms): 24 s on 16 vCPUs (AMD EPYC).", "rev-vdW-DF2 single point on a slab in our DFT code, with a search for lower electronic states, 3 runs (84 to 98 atoms): 22 to 1,427 s each on 16 vCPUs (AMD EPYC, Intel Xeon).", "r²SCAN+rVV10 single point on a slab in our DFT code, with a search for lower electronic states, 2 runs (84 to 98 atoms): 122 to 144 s each on 16 vCPUs (AMD EPYC).", "optB88-vdW single point on a slab in our DFT code, with a search for lower electronic states, 2 runs (84 to 98 atoms): 37 to 87 s each on 16 vCPUs (AMD EPYC, Intel Xeon).", "RPBE single point on a slab in our DFT code, with a search for lower electronic states, 2 runs (84 to 98 atoms): 27 to 91 s each on 16 vCPUs (AMD EPYC, Intel Xeon).", "searches for saddles and their ends with a learned potential, and not DFT (98 atoms): 21 s on one shared H100.", "rev-vdW-DF2 relaxation of a held top in our DFT code, with the learned potential PET-MAD choosing the steps (98 atoms): 142 s on 16 vCPUs (Intel Xeon).", "rev-vdW-DF2 force constants of an adsorbate by finite differences in our DFT code, 3 runs (98 atoms): 290 to 780 s each on 16 vCPUs (AMD EPYC, Intel Xeon)."]}